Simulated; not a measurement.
{"formula": "Li2CrVO4", "space_group": "C2/m", "property": "effective masses", "method": {"name": "r²SCAN+U without spin–orbit coupling or phonons, as the bare bands' conductivity masses, averaged over each edge's carriers at 300 K", "program": "The DFT code and BoltzTraP2 26.3.1"}, "notes": ["A carrier's mass is the harmonic mean over directions.", "The distance to the next band is the least at one k-point, among the states within 0.1 eV of the edge.", "A density-of-states mass is that of one band with both spins which would hold as many carriers.", "The moments are held in their order, which a real crystal may have lost at 300 K. Another order, even of nearly the same energy, can halve or double a heavy mass.", "These masses can depend strongly on the U, and with the same U two codes differed by a quarter in one of our tests. Real carriers in such a crystal may hop as small polarons, which are left out.", "Coordinates of k are in the reciprocal axes of the conventional cell.", "The remaining notes are on the crystal's structure and ground state.", "In our tests on oxides, the gap in r²SCAN with a U missed measured ones by 0.5 eV on average, and was about as often too wide as too narrow.", "r²SCAN+U can choose the wrong magnetic order, or give one to a crystal that really has none."], "caution": "Some of these results are doubtful; see the notes after them.", "structure": {"cell": {"a": 9.76, "b": 2.914, "c": 5.042, "beta": 99.41}, "sites": [["Li", "4i", 0.2511, 0, 0.7587], ["Cr", "2a", 0, 0, 0], ["V", "2d", 0, 0.5, 0.5], ["O", "4i", 0.1142, 0, 0.3703], ["O", "4i", 0.3852, 0, 0.1223]], "relaxed_in": "r²SCAN+U (U = 1 eV on Cr and 1 eV on V)", "starting_structure": "a calculated one from the Materials Project"}, "values": {"electron_mass_mₑ": 3.5, "electron_masses_by_direction_mₑ": {"at 15° from c": 2.0, "along b": 4.2, "at 15° from the normal to the bc plane": 8.3}, "electron_density_of_states_mass_mₑ": 2.3, "effective_density_of_conduction_states_at_300_K_per_cm3": 8.7e+19, "conduction_bottom_at": "zone-boundary point k = (1, 0, 0)", "distance_to_the_next_conduction_band_of_its_spin_eV": 1.55, "distance_to_the_conduction_bottom_of_the_other_spin_eV": 0.94, "hole_mass_mₑ": 3.4, "hole_masses_by_direction_mₑ": {"along c": 2.1, "along b": 2.7, "normal to the bc plane": 18}, "hole_density_of_states_mass_mₑ": 6.6, "effective_density_of_valence_states_at_300_K_per_cm3": 4.3e+20, "valence_top_at": "near k = (0.15, 0.46, 0)", "distance_to_the_next_valence_band_of_its_spin_eV": 0.12, "distance_to_the_valence_top_of_the_other_spin_eV": 0.74}, "ground_state": {"method": "r²SCAN+U", "program": "dft", "energy_above_hull_meV_per_atom": 2, "magnetic_order": "ferrimagnetic", "kind_of_order_is_decided_in_this_method": false}, "notes_on_the_results": {"notes": ["The gap of these bands, 1.15 eV, is well under HSE06's, 2.57, but HSE06 can overstate the gaps of such compounds, so either may be the nearer.", "The remaining notes are on the crystal's structure and ground state.", "The magnetic order is undecided, since the lowest states are too close to rank with confidence."], "on_the_method": {"known_error": "We have no test on magnets or on bands as narrow as its electrons' and holes', whose masses depend strongly on the functional and the U, and whose real carriers often hop as small polarons."}}, "run_times": {"this_property": ["r²SCAN+U single point with band energies, 6 runs (8 atoms, 640 k-points, spin-polarised): from 7 s (bands at 303 k-points) to 15 s (bands at 1 k-point) on 16 vCPUs, summing to 70 s.", "BoltzTraP2, band interpolation and Boltzmann transport (8 atoms, 3 bands, 734 irreducible k-points): 17 s on 4 vCPUs (Intel Xeon).", "Together these used 20 vCPU-minutes."]}}